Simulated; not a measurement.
{"formula": "Cs2AcPuO6", "space_group": "Fm-3m", "property": "Bader charges", "method": {"name": "r²SCAN+U (U = 1 eV on Pu), with Bader's analysis of the density", "program": "our DFT code", "known_error": "In our tests on over 100 crystals, our DFT code's and VASP's mean charges of an element differed by 0.01 e in the median, and by about 0.3 e at most, in perchlorates, where our DFT code's match a calculation with all the electrons."}, "notes": ["A Bader charge is not an oxidation state: in a salt it's usually smaller, and in an alloy it also counts how the atoms share the space.", "Our own script averages the atoms' charges, and gives any maximum of the density on a bond between two like atoms of a non-metal or metalloid to those atoms.", "The values leave out spin–orbit coupling.", "The remaining notes are on the crystal's structure and ground state.", "With spin–orbit coupling a gap in r²SCAN+U is usually too narrow, so it needn't be nearer the real one than the gap without.", "r²SCAN+U can choose the wrong magnetic order, or give one to a crystal that really has none."], "caution": "The crystal's structure or ground state is in some doubt; see the notes after the results.", "values": {"mean_charges_e": {"Cs": 0.84, "Ac": 2.32, "Pu": 2.75, "O": -1.13}, "mean_basin_volumes_Å3": {"Cs": 30.3, "Ac": 21.9, "Pu": 13.0, "O": 15.1}}, "structure": {"cell": {"a": 9.059}, "sites": [["Cs", "8c", 0.25, 0.25, 0.25], ["Ac", "4a", 0, 0, 0], ["Pu", "4b", 0.5, 0.5, 0.5], ["O", "24e", 0.2771, 0, 0]], "relaxed_in": "r²SCAN+U (U = 1 eV on Pu)", "starting_structure": "a calculated one from the Alexandria database"}, "ground_state": {"method": "r²SCAN+U", "program": "our DFT code", "energy_above_hull_meV_per_atom": 9, "magnetic_order": "antiferromagnetic"}, "notes_on_the_results": {"notes": ["The remaining notes are on the crystal's structure and ground state.", "The ground state's moments on plutonium are the spins alone, without the orbital moments that spin–orbit coupling brings. The real moments on plutonium, and their order, may be quite different, or they may vanish."]}, "run_times": {"this_property": ["Our DFT code, r²SCAN+U single point with Bader charges (20 atoms, 108 k-points, spin-polarised): 15 s on 16 vCPUs (AMD EPYC)."]}}